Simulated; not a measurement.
{"formula": "Rb3Nb2AsSe11", "space_group": "Cc", "property": "relaxed structure and ground state", "method": {"name": "PBE", "program": "dft", "in_general": "The crystal is relaxed with density functional theory in a plane-wave PAW code, using PBE, a GGA functional, with spin. DFT starts from a learned potential's guess (PET-MAD or PET-OMat) where that lies near the starting structure, and from the starting structure too where the guess goes far. A few collinear magnetic orders are tried wherever a moment survives, and the relaxation keeps the starting symmetry unless such an order lowers it. All this is at 0 K, for perfectly ordered crystals, without zero-point energy, spin–orbit coupling, a Hubbard U or long-range dispersion forces."}, "structure": {"cell": {"a": 15.416, "b": 13.921, "c": 10.214, "beta": 98.19}, "sites": [["Rb", "4a", 0, 0.0695, 0], ["Rb", "4a", 0.1152, 0.4173, 0.7588], ["Rb", "4a", 0.2489, 0.0749, 0.6626], ["Nb", "4a", 0.1995, 0.2291, 0.2713], ["Nb", "4a", 0.3836, 0.2998, 0.0884], ["As", "4a", 0.4644, 0.1653, 0.8241], ["Se", "4a", 0.0315, 0.1656, 0.6716], ["Se", "4a", 0.0928, 0.3051, 0.0803], ["Se", "4a", 0.1158, 0.3404, 0.4255], ["Se", "4a", 0.134, 0.0835, 0.3285], ["Se", "4a", 0.2104, 0.2083, 0.0173], ["Se", "4a", 0.2983, 0.4586, 0.0274], ["Se", "4a", 0.3026, 0.4017, 0.2484], ["Se", "4a", 0.3229, 0.257, 0.4742], ["Se", "4a", 0.3668, 0.1719, 0.2901], ["Se", "4a", 0.3994, 0.3215, 0.8353], ["Se", "4a", 0.3938, 0.1125, 0.0151]], "relaxed_in": "PBE", "starting_structure": "a measured one from the Crystallography Open Database", "before_relaxation": {"space_group": "Cc", "cell": {"a": 15.111, "b": 13.242, "c": 10.041, "beta": 99.77}, "sites": [["Rb", "4a", 0, 0.0679, 0], ["Rb", "4a", 0.1149, 0.4234, 0.7541], ["Rb", "4a", 0.2502, 0.0785, 0.6734], ["Nb", "4a", 0.2013, 0.2259, 0.2726], ["Nb", "4a", 0.3851, 0.2929, 0.0881], ["As", "4a", 0.4683, 0.157, 0.822], ["Se", "4a", 0.0344, 0.1689, 0.6731], ["Se", "4a", 0.0906, 0.3072, 0.0764], ["Se", "4a", 0.1208, 0.3407, 0.4305], ["Se", "4a", 0.131, 0.0796, 0.3308], ["Se", "4a", 0.2054, 0.2043, 0.0143], ["Se", "4a", 0.2986, 0.4602, 0.025], ["Se", "4a", 0.3064, 0.4039, 0.2467], ["Se", "4a", 0.3319, 0.2492, 0.4788], ["Se", "4a", 0.3697, 0.1599, 0.2932], ["Se", "4a", 0.3976, 0.3171, 0.8299], ["Se", "4a", 0.4001, 0.0993, 0.0108]]}}, "values": {"volume_Å3_per_atom": 31.91, "density_g_per_cm3": 4.24, "formation_energy_eV_per_atom": -0.752, "band_gap_eV": 1.19, "least_direct_gap_eV": 1.26, "magnetic_order": "none"}, "measured": ["Measured at an unlisted temperature: a = 15.111 Å, b = 13.242 Å, c = 10.041 Å and β = 99.77° (Do and Kanatzidis, Journal of Alloys and Compounds 381, 41, 2004; COD 1536471). The relaxed volume is 9.6% larger. In the measured cell, the relaxed fractional coordinates put every atom within 0.20 Å of its measured place. One Rb atom's nearest As in the measured crystal lies at 3.93 Å, and in the relaxed one those two lie 4.27 Å apart. Either the calculation or the measurement may be at fault, since published coordinates are often much less sure than the cell."], "notes_on_the_results": {"notes": ["Relaxed Rb₃Nb₂AsSe₁₁: space group Cc, 34 atoms in the primitive cell, 31.91 Å³ per atom, 4.24 g/cm³", "Neighbours: Rb1 has 11 Se at 3.52 to 4.24 Å [1 more Se at 4.53 Å]. Rb2 has 11 Se at 3.57 to 4.29 Å and 1 As at 4.27 Å [1 more Se at 4.54 Å]. Rb3 has 9 Se at 3.42 to 4.22 Å and 1 As at 3.71 Å [1 more Se at 4.37 Å]. Nb1 and Nb2 have 7 Se at 2.37 to 2.95 Å [distorted NbSe₇ pentagonal bipyramid]. As has 3 Se (1 at 2.40, 1 at 2.42 and 1 at 2.48 Å) and 2 Rb at 3.71 and 4.27 Å. Se1 and Se4 have 1 Nb at 2.37 Å and 4 Rb at 3.42 to 3.80 Å. Se2 and Se6 have 1 Se at 2.38 to 2.42 Å, 1 Nb at 2.59 to 2.60 Å (Se–Se–Nb 63°) and 3 Rb (2 at 3.52 to 3.70 and 1 at 4.27 to 4.29 Å). Se3 has 1 As at 2.42 Å, 1 Nb at 2.67 Å (As–Se–Nb 104°) and 2 Rb at 3.57 and 3.78 Å. Se5 has 1 Se at 2.42 Å, 2 Nb at 2.64 and 2.95 Å and 4 Rb at 3.76 to 4.22 Å. Se7 and Se9 have 1 Se at 2.38 to 2.40 Å, 2 Nb at 2.61 to 2.91 Å and 2 Rb at 3.71 to 4.08 Å. Se8 has 1 Se at 2.40 Å, 1 Nb at 2.64 Å (Se–Se–Nb 64°) and 2 Rb at 3.47 and 3.63 Å. Se10 has 1 As at 2.40 Å, 1 Nb at 2.65 Å (As–Se–Nb 92°) and 2 Rb at 4.05 and 4.24 Å. Se11 has 1 As at 2.48 Å, 1 Nb at 2.72 Å (As–Se–Nb 89°) and 3 Rb (1 at 3.88, 1 at 3.95 and 1 at 3.99 Å). The shortest Nb–Nb distance is 3.75 Å.", "Formation energy: −0.752 eV per atom, from bcc Rb (space group Im-3m), bcc Nb (space group Im-3m), grey As (space group R-3m) and trigonal Se (space group P3_121).", "Magnetism: no moments survive from a start with parallel spins.", "Band gap (PBE): 1.19 eV, indirect, from Γ to a point near k = (0.83, 0, −0.52). The least direct gap is 1.26 eV, at a point near k = (0.75, 0, −0.56). Here k is in the reciprocal axes of the conventional cell."]}, "run_times": {"this_calculation": ["The learned potential PET-MAD, first guess at the structure, which DFT may not use (34 atoms): 11 s on 4 vCPUs (AMD EPYC).", "PBE single point, 2 runs (34 atoms): 27 s (12 k-points, spin-polarised) and 39 s (48 k-points) on 16 vCPUs (Intel Xeon).", "PBE relaxation (34 atoms, 12 k-points, 10 steps): 53 s on 16 vCPUs (Intel Xeon).", "PBE single point with band energies, 3 runs (34 atoms, 12 k-points): from 43 s (bands at 30 k-points) to 90 s (bands at 35 k-points) on 16 vCPUs, summing to 3.0 min.", "Together these used 80 vCPU-minutes."]}}